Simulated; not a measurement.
{"formula": "CsAl(NH2)4", "space_group": "P4/n", "property": "band gap", "method": {"name": "HSE06, without phonons or spin–orbit coupling, but for the values that name the coupling", "program": "dft"}, "notes": ["HSE06's band edges were sought on its k-mesh, at points where the ground state's bands lie at or near their edges, and where its own levels pointed to a narrower gap. So a place that symmetry doesn't fix is usually taken from those bands, and is only rough.", "Coordinates of k are in the reciprocal axes of the conventional cell."], "caution": "The crystal's structure or ground state is in some doubt; see the notes after the results.", "values": {"band_gap_eV": 4.94, "gap_type": "indirect", "valence_top_at": "near k = (0.45, 0.48, 0.09)", "conduction_bottom_at": "Γ", "least_direct_gap_eV": 4.99, "least_direct_gap_at": "Γ", "band_gap_with_spin_orbit_eV": 4.94}, "structure": {"origin_choice": 2, "cell": {"a": 7.389, "c": 5.212}, "sites": [["Cs", "2c", 0.25, 0.25, 0.2491], ["Al", "2a", 0.25, 0.75, 0], ["N", "8g", 0.0762, 0.6698, 0.2283], ["H", "8g", 0.0345, 0.4095, 0.7959], ["H", "8g", 0.0702, 0.7283, 0.404]], "relaxed_in": "r²SCAN+rVV10", "starting_structure": "a measured one from the Crystallography Open Database"}, "ground_state": {"method": "r²SCAN+rVV10", "program": "dft", "energy_above_hull_meV_per_atom": 0, "band_gap_eV": 3.99, "magnetic_order": "none"}, "notes_on_the_results": {"notes": ["Spin–orbit coupling doesn't change the gap in r²SCAN on this structure, and so is taken not to change HSE06's.", "The remaining notes are on the crystal's structure and ground state.", "Its volume ends 7% smaller than in the measured structure from which it began, which is beyond the usual error."], "on_the_method": {"known_error": "In our tests on crystals other than halides to which it gave 4 to 6 eV, HSE06 missed 14 measured band gaps by 0.4 eV on average, nearly always too narrow, and 28 edges of absorption by as much, either way."}}, "run_times": {"this_property": ["HSE06 single point with band energies (28 atoms, 16 k-points, bands at 2 k-points): 15 s on 16 vCPUs (AMD EPYC).", "r²SCAN single point (28 atoms, 45 k-points): 7 s on 4 vCPUs (AMD EPYC).", "r²SCAN single point (28 atoms, 128 k-points): 9 s on 16 vCPUs (AMD EPYC).", "r²SCAN single point with band energies, 2 runs (28 atoms, 45 k-points): 6 s (bands at 28 k-points) and 8 s (bands at 48 k-points) on 16 vCPUs (AMD EPYC).", "r²SCAN single point with band energies (28 atoms, 45 k-points, bands at 15 k-points): 10 s on 4 vCPUs (AMD EPYC).", "r²SCAN+SOC single point with band energies (28 atoms, 45 k-points, with a search for the band edges over many further k-points): 11 s on 16 vCPUs (AMD EPYC).", "Together these used 14 vCPU-minutes.", "Of these, the runs added for a study of the band edges with spin–orbit coupling (methods run: r²SCAN, r²SCAN+SOC) used 10 vCPU-minutes.", "A calculation may also rest on runs that weren't added for it."]}}